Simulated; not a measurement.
{"formula": "Pb3Bi(PO4)3", "space_group": "Cc", "property": "the gap and the moments in HISS, a hybrid with two range separations", "method": {"name": "a middle-range hybrid, starting from the crystal as relaxed in r²SCAN", "program": "dft", "run_in": "HISS", "in_general": "HISS has exact exchange only at middle range (Lucero et al., 2012). Spin–orbit coupling and zero-point motion are left out. Allowing for those, in our tests it usually beat HSE06 in main-group semiconductors above 1.5 eV (tetrahedral ones mostly within 0.3), copper and silver halides, and wide-gap ionic crystals, though there it stays too narrow. Narrower gaps were too wide, and transition-metal oxides' by up to 3 eV. The DFT code gives the levels and the moments, and our own scripts find the band edges among them.", "caveats": ["Spin–orbit coupling, which is left out, may narrow this gap. In our tests on 266 insulators with bismuth, pooled over methods from PBE and r²SCAN to hybrids and G₀W₀, it took 0.45 eV off the gap in the median, and up to 1.7.", "The authors of HISS fitted its three parameters partly to the band gaps of a small set of solids, and this crystal may have been among them.", "The real crystal is cubic, with Pb and Bi mixed on one site. This is an ordered model of it."]}, "notes": ["The DFT code calculated the crystal as relaxed in r²SCAN, with no atom moved, in HISS, which has exact exchange only at middle range, on PBE: at most 36%, where two electrons are 0.8 Å apart, and none where they meet or are far apart."], "structure": {"cell": {"a": 10.427, "b": 14.722, "c": 9.016, "beta": 125.27}, "sites": [["Pb", "4a", 0, 0.0046, 0], ["Pb", "4a", 0.0809, 0.4289, 0.8598], ["Pb", "4a", 0.108, 0.2524, 0.2051], ["Bi", "4a", 0.3319, 0.168, 0.8545], ["P", "4a", 0.2502, 0.3702, 0.6072], ["P", "4a", 0.3135, 0.0618, 0.4823], ["P", "4a", 0.4455, 0.31, 0.2252], ["O", "4a", 0.0451, 0.1255, 0.6933], ["O", "4a", 0.079, 0.3448, 0.4468], ["O", "4a", 0.1569, 0.0768, 0.2985], ["O", "4a", 0.2546, 0.4041, 0.7708], ["O", "4a", 0.2697, 0.3339, 0.0995], ["O", "4a", 0.2885, 0.073, 0.6358], ["O", "4a", 0.305, 0.4453, 0.5376], ["O", "4a", 0.3518, 0.2837, 0.6595], ["O", "4a", 0.3727, 0.0374, -0.0003], ["O", "4a", 0.44, 0.127, 0.5103], ["O", "4a", 0.4686, 0.2116, 0.1837], ["O", "4a", 0.501, 0.3197, 0.4239]], "relaxed_in": "r²SCAN", "starting_structure": "a calculated one from the Materials Project"}, "values": {"band_gap_by_HISS_in_eV": 5.69, "excess_of_the_least_direct_gap_over_the_band_gap_by_HISS_in_eV": 0.03}, "notes_on_the_results": {"notes": ["Band gap (HISS): 5.69 eV, indirect, from the zone-boundary point k = (1, 0, −0.5) to a point near k = (0.08, 0.5, 0.17). The least direct gap is 5.72 eV, at a point near k = (0.92, 0, −0.53). Spin–orbit coupling, which is left out, may narrow this gap. In our tests on 266 insulators with bismuth, pooled over methods from PBE and r²SCAN to hybrids and G₀W₀, it took 0.45 eV off the gap in the median, and up to 1.7. r²SCAN's own gap is 4.29 eV, and its least direct gap is 4.33 eV. Here k is in the reciprocal axes of the conventional cell."]}, "run_times": {"this_calculation": ["HISS single point with band energies (38 atoms, 2×2×2 k-mesh, bands at 2 k-points): 6.6 min on 16 vCPUs (Intel Xeon)."]}}